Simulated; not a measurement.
{"formula": "RbPtOsO6", "space_group": "Imma", "property": "band gap", "method": {"name": "HSE06, without phonons or spin–orbit coupling", "program": "dft", "known_error": "In our tests HSE06 left no gap in two magnets that are measured to have one of about 1 eV or more."}, "notes": ["The calculation keeps the crystal's symmetry, so it could miss a gap that needs orbitals or charges to order, or atoms to pair.", "Spin–orbit coupling, which is left out, can open a gap in a partly filled 4d or 5d shell.", "An atomic sphere holds only a third to three quarters of a 4d or 5d ion's spin.", "The remaining notes are on the crystal's structure and ground state.", "Without a U, r²SCAN can turn an insulating oxide or halide with moments into a metal.", "r²SCAN can give a metal moments that are too large, or that the real one lacks, and can choose the wrong order."], "caution": "Some of these results are doubtful; see the notes after them.", "values": {"band_gap_eV": 0.0}, "structure": {"cell": {"a": 7.039, "b": 7.231, "c": 10.043}, "sites": [["Rb", "4e", 0, 0.25, 0.6299], ["Pt", "4c", 0.25, 0.25, 0.25], ["Os", "4a", 0, 0, 0], ["O", "4e", 0, 0.25, 0.3359], ["O", "4e", 0, 0.25, 0.954], ["O", "16j", 0.189, 0.0414, 0.1274]], "relaxed_in": "r²SCAN", "starting_structure": "a calculated one from the Alexandria database"}, "ground_state": {"method": "r²SCAN", "program": "dft", "energy_above_hull_meV_per_atom": 47, "band_gap_eV": 0.0, "band_gap_with_spin_orbit_eV": 0.0, "magnetic_order": "ferromagnetic", "kind_of_order_is_decided_in_this_method": false}, "notes_on_the_results": {"notes": ["It isn't counted as a half-metal in HSE06: the majority spin has a gap of 0.22 eV, but the Fermi level lies at or beyond its lower edge.", "HSE06's run for the gap ends with other moments than the ground state's: the net moment per formula unit goes from 0.49 to 1.00 μB.", "The remaining notes are on the crystal's structure and ground state.", "The magnetic order is undecided, since the lowest states are too close to rank with confidence."]}, "run_times": {"this_property": ["HSE06 single point with band energies, 2 runs (18 atoms, 4×4×4 k-mesh, bands at 7 k-points, spin-polarised): 3.8 to 5.3 min each on 16 vCPUs (Intel Xeon).", "PBEsol+U single point, 2 runs (18 atoms, 2×2×2 k-mesh, spin-polarised): 8 to 11 s each on 4 vCPUs (Intel Xeon).", "PBEsol+U search for the lowest filling of the orbitals (18 atoms, 2×2×2 k-mesh, spin-polarised, light settings): 3.9 min on 4 vCPUs (Intel Xeon).", "Together these used 2.7 vCPU-hours."]}}